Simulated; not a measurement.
{"property": "core-level binding energies and their shifts (XPS)", "surface": "hydroxylated α-Al₂O₃(0001), with 15.3 bridging OH per nm²", "species": "HCl (hydrogen chloride), after a reaction on the surface. It is split into Cl (with no bond to the surface) and H (bonded to the surface's O). Within the adsorbate 1 Cl–H bond opened.", "structure_from": "r²SCAN+rVV10 in our DFT code relaxed it, after a search with a learned potential. That search was for the whole adsorbate and met this product on the way, so other products may lie lower, and the barrier to it wasn't calculated. In that functional it lies at -1.04 eV from the clean slab and the free adsorbate.", "series": ["Core levels of the products of the adsorption of the hydrides of Si, P, S and Cl on hydroxylated α-Al₂O₃(0001), with 15.3 bridging OH per nm², changing the element", "Core levels of the products of the adsorption of the hydrogen halides on hydroxylated α-Al₂O₃(0001), with 15.3 bridging OH per nm², changing the halogen", "Core levels of the products of the adsorption of chlorinating gases on hydroxylated α-Al₂O₃(0001), with 15.3 bridging OH per nm², changing the gas", "Core levels of the products of the adsorption of HCl on hydroxylated crystalline oxides, changing the oxide", "Core levels of the products of the adsorption of HCl on hydroxylated Al₂O₃, changing its form and face", "Core levels of the products of the adsorption of HCl on the metals, nitrides and oxides that meet in selective deposition, changing the surface", "Core levels of the products of the adsorption of HCl on α-Al₂O₃(0001), changing how the surface is ended"], "slab": "The slab was cut from the bulk crystal, with 4 Al–O₃–Al layers, of which the lowest is held. Each outer Al was replaced by three H. Its back is bare and relaxed. Here its cell has 49 Al, 84 O, 22 H and Cl in all, on 1.37 nm², which makes 0.73 of the added species per nm².", "definition": "A binding energy is the energy that takes one electron out of that atom's core shell, with the other electrons relaxed and the nuclei held, as in the main line of an X-ray photoelectron spectrum (XPS). It counts from the clean face's vacuum level, with the substrate's own lines held where they are on the clean face, as spectra are aligned in practice. A measured spectrum counts from the sample's Fermi level, and so lies several eV lower, so it's the distances between the lines here, the substrate's included, that compare with one. A shift is this line less the other, so that a positive one is a higher binding energy. Its initial-state part is the change in the depth of the shell's Kohn–Sham level without a hole, and its final-state part is the rest, which is negative where the hole is better screened. Satellites, multiplets and vibrations are left out.", "method": "Plane-wave PAW DFT in VASP 6.6.1, in r²SCAN, HSE06 and PBEsol, all on that one structure, with a cutoff of 450 eV, real-space projectors, Gaussian smearing of 0.05 eV, the Γ point, and the Coulomb kernel cut off across the vacuum. The PAW files are Al_GW, O, H and Cl_GW. Each energy is the difference of two self-consistent total energies, with and without the hole (ΔSCF). The hole is spherical and has no spin, and the rest of the core is frozen. The runs have no spin. The electron leaves the slab. Our own classical correction turns the thin slab, with a hole in every cell, into a thick solid with one hole. It treats the hole as a charge in a layered dielectric (after Komsa and Pasquarello, Phys. Rev. Lett. 110, 095505, 2013), whose permittivity is the slab's own answer to a field in r²SCAN. With a hole the bands' fillings are held, with few or no empty bands, so VASP's warnings of too few bands and of their order are expected. The energy is minimised until a step gains under 3 meV, or for at most 16 steps (twice, if those still gain over 30), in PBEsol from the ground state's orbitals, and then in each other functional from the last one's. That aims at the state which grows out of the ground state, though where the hole pulls an empty level down, electrons can drift into it. Charges are Bader's, from critic2, and count the hole's own. They're only a rough guide to a shift, since a hole makes its atom's basin swell, and the border between two atoms of one element moves easily. So a species' gain of Bader electrons overstates what the hole draws from the slab, most of all where its atom is bonded to the surface. A bond here is a distance within about 0.4 Å of the sum of two covalent radii.", "scale": "The calculation gives only differences, so each functional is made to match one measured line of each element, which no shift depends on: Cl 2p3/2 at 207.39 eV in HCl gas (as given by Beach, 1985); O 1s at 539.9 eV in H2O gas (as given by Ozaki et al., 2016); Al 2p3/2 at 72.7 eV from the Fermi level in aluminium (as given by Preobrajenski et al., 2021), with HSE06 made to match r²SCAN on AlCl3 gas instead. ", "known_errors": "Our lab check was on OH, water and small molecules on oxides, half of them on TiO₂. r²SCAN missed 14 measured shifts between two lines of one element in one sample by 0.30 eV on average, or 11% of their mean size (HSE06 by 0.31 eV and PBEsol by 0.29 eV), and by 1.1 at most, and had the right sign in 14 of the 14 of 0.2 eV or more. It missed 4 distances between lines of unlike elements by 0.34 eV on average, or 0.16% (HSE06 by 0.26 eV and PBEsol by 0.53 eV), and by 0.5 at most. That met our own marks. It had no case like this one, with such a species on this sort of substrate, so these values' errors may be larger. The scale of Al is set in a metallic crystal, and carries over to other materials less well. On such scales r²SCAN's binding energies of gases were off from measurements by -0.1 to +0.1 eV for Sn, -1.2 to -0.3 eV for Ti, -1.1 to -0.3 eV for Cr, +0.3 to +0.4 eV for Fe and +0.2 to +0.9 eV for Co (at most 0.3%), and no other element was tested. A distance between such a line and another element's has that error too, and shifts between like compounds should be surer. On the molecules by which we chose the PAW files, r²SCAN's shifts differed on average from those of all-electron PySCF, whose whole core relaxes, by 0.09 eV for Cl (3%; 7 molecules; 0.03 eV in the final-state part alone), 0.03 eV for O (2%; 8 molecules; 0.05 eV in the final-state part alone) and 0.15 eV for Al (6%; 6 molecules; 0.09 eV in the final-state part alone). In tests on a few insulators and semiconductors, a line moved by 0.03 eV on average and 0.16 at most with the holes twice as far apart, at the same coverage (21 holes, in PBEsol); by 0.03 eV on average and 0.10 at most with a thicker slab (9 holes, in PBEsol); by 0.01 eV on average and 0.08 at most with a finer k-mesh (15 holes, in PBEsol); by 0.03 eV on average and 0.13 at most with a cutoff of 600 eV and exact projectors (9 holes, in r²SCAN). Between our thin slabs of one compound, the distance of the substrate's own lines from each other varies by up to about 0.4 eV (0.7 in SrTiO₃). No shift of a surface species from a free molecule was checked against measurements, and such a one also has the error of the face's vacuum level. The lines are for this coverage, and include the field of the species in the other cells. In three PBEsol tests outside metals, a quarter of the coverage moved a line by 0.14 to 0.37 eV, or 14 to 27% of the species' change to the vacuum level. A line also depends on its structure: bonds 0.02 Å shorter moved one molecule's Hf 4f by 0.22 eV.", "substrate": {"about": "Its own lines are of a hole on one atom near the clean slab's middle, which is only 4 Å under its outermost atoms, moved by their initial-state shifts to the mean of that element's atoms there.", "binding_energy_eV": {"Al 2p3/2": {"r²SCAN": 77.52, "HSE06": 77.42, "PBEsol": 77.28}, "O 1s": {"r²SCAN": 534.24, "HSE06": 534.16, "PBEsol": 534.34}}, "standard_deviation_of_those_atoms'_levels_in_r²SCAN_eV": {"Al": 0.13, "O": 0.04}, "electronic_permittivity_in_the_slab's_middle_in_r²SCAN": 3.1, "change_of_the_vacuum_level_from_the_clean_face's_in_r²SCAN_eV": 1.08}, "lines": [{"line": "Cl 2p3/2", "atom": "Cl1", "which_is": "Cl (which has no bond to the surface)", "atoms_like_it_with_itself": 1, "hydrogen_bonds": ["accepted from O, 2.25 Å from the H", "accepted from O, 2.23 Å from the H", "accepted from O, 1.75 Å from the H"], "height_over_the_clean_face's_outermost_heavy_atom_ang": 2.6, "binding_energy_eV": {"r²SCAN": 201.84, "HSE06": 201.77, "PBEsol": 201.95}, "shifts": [{"from": "free HCl's Cl bonded to H", "eV": {"r²SCAN": -5.55, "HSE06": -5.62, "PBEsol": -5.44}, "initial-state_part_in_r²SCAN_eV": -3.45, "final-state_part_in_r²SCAN_eV": -2.1}], "in_r²SCAN": {"bader_charge_without_and_with_the_hole_e": [-0.75, 0.06], "species'_gain_of_bader_electrons_with_the_hole": 0.19, "correction_for_the_hole's_images_already_included_eV": 2.51}}, {"line": "O 1s", "atom": "O2", "which_is": "surface O bonded to 2 H and 2 Al", "atoms_like_it_with_itself": 1, "bond_lengths_ang": {"H": [0.99, 1.06], "Al": [1.89, 2.1]}, "hydrogen_bonds": ["donated to O, 1.99 Å from the H", "donated to O, 1.99 Å from the H", "donated to Cl, 1.75 Å from the H"], "height_over_the_clean_face's_outermost_heavy_atom_ang": 0.0, "binding_energy_eV": {"r²SCAN": 537.36, "HSE06": 537.29, "PBEsol": 537.26}, "shifts": [{"from": "the substrate's own line", "eV": {"r²SCAN": 3.12, "HSE06": 3.13, "PBEsol": 2.92}, "initial-state_part_in_r²SCAN_eV": 2.43, "final-state_part_in_r²SCAN_eV": 0.69}], "in_r²SCAN": {"bader_charge_without_and_with_the_hole_e": [-1.48, -0.94], "correction_for_the_hole's_images_already_included_eV": 2.24}}], "agreement_of_the_functionals": {"shifts_whose_sign_they_agree_on": 2, "shifts_whose_sign_they_disagree_on": 0, "their_mean_span": "0.20 eV, or 5% of the shifts' mean size"}, "clean_face's_top_atoms'_binding_energies_in_r²SCAN_eV": ["O bonded to H and 2 Al, 0.0 Å deep: 535.89", "O bonded to 4 Al, 2.2 Å deep: 534.48"], "structure": {"about": "In Å, with z along the outward normal. The atoms with lines are numbered, and the rest of the species and the slab's nearest atoms follow.", "cell_ang": [[12.576, 0.0, 0.0], [-6.288, 10.891, 0.0], [0.0, 0.0, 20.0]], "atoms": ["Cl1 0.00 0.00 0.00", "O2 1.16 -0.32 -2.54", "H 1.92 0.32 -2.57", "H 0.78 -0.29 -1.54", "Al 1.46 -1.92 -3.50", "Al -0.39 0.21 -3.85", "H -1.32 -0.56 -1.70", "H -0.46 1.42 -1.69", "O -0.59 1.65 -2.63", "O 2.57 -0.93 -4.70", "O 0.08 -1.40 -4.70", "O -1.48 -0.77 -2.64", "O 2.99 -2.35 -2.63", "O 0.83 1.32 -4.72", "O 3.89 0.11 -2.58", "O 0.32 -2.97 -2.58", "O 2.08 2.30 -2.62", "H 3.17 -2.18 -1.71", "H 0.64 -3.23 -1.71", "H 2.22 2.51 -1.69", "H 4.24 -0.15 -1.73", "Al 0.54 2.79 -3.45", "Al 2.36 0.71 -5.58", "Al 4.17 -1.38 -3.79"]}, "run_times": ["the ground state of a slab in VASP, in PBEsol and then r²SCAN and then HSE06, with its answer to a field (156 atoms): 1,090 s on 16 vCPUs (Intel Xeon).", "a core hole of a slab in VASP, in PBEsol and then r²SCAN and then HSE06, 2 runs (156 atoms): 772 to 1,250 s each on 16 vCPUs (AMD EPYC)."]}